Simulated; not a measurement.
{"material": "amorphous Ti₀.₆Ga₀.₄O₁.₈ on 4H-SiC", "family": "amorphous insulators on GaN and silicon carbide", "design": {"channel": "4H-SiC", "host": "Ti", "guest": "Ga", "share": 0.4, "nitrogen": 0}, "what": "one cell of amorphous Ti₀.₆Ga₀.₄O₁.₈", "formula": "Ga16Ti24O72", "method": "Quenched from the melt with the learned potential PET-MAD, which also gave the vibrations, and relaxed with its cell in r²SCAN (our DFT code). The gap with vibrations is from one snapshot, so its difference from the gap at rest is noisy. A gap is at Γ. It passes over one filled level for every 20 anions, and up to as many empty ones that are spread over fewer than ten atoms. The optical permittivity is from r²SCAN in VASP.", "check_against_measurements": {"summary": "Barriers for holes were compared with 18 photoemission values from three groups, mostly of simple oxides on GaN. A change of insulator within one group's values was 0.63 eV off, against 1.03 eV for predicting no change, but among the metal oxides alone it was hardly better than predicting no change. Barriers for electrons failed the same check (1.6 eV off, no better than no change), and oxynitrides, the interface's own dipole and the other properties are unchecked.", "properties": {"barrier for holes": {"bar": "missed, with an error in a change of 0.63 eV, where 0.5 was allowed and predicting no change gives 1.03", "least_change_taken_as_resolved": "0.65 eV"}}, "failed": {"barrier for electrons": "an error in a change of 1.63 eV, against a bar of 0.50 and 1.60 for predicting no change"}}, "known_limit": "Against 12 measured cases on GaN and SiC, ten of this method's conduction edges were within about 0.8 eV, as often high as low. MgO's was about 3 eV too low, and that of an oxide of Al and Ti 1.5 eV too high. So a change in the barrier for electrons between insulators was no better than predicting none.", "caveats": ["By our own rule, a cell is partly crystallised if its cations' strongest Bragg peak is over half a perfect crystal's. Glassy ones have 0.15 to 0.4 of it, and some lie between.", "The hybrid's gaps of these glasses can miss those of real films by about 2 eV either way. Silica's is 9.9 eV against a measured 8.9 (Afanas'ev and Stesmans, 2000), and MgO's barriers on GaN are 2.3 eV for holes and 0.1 for electrons, against a measured 1.2 and 2.8 (Supardan and colleagues, 2019)."], "quench_ps": 14.7, "partly_crystallised": false, "density_g_cm3": 3.909, "optical_permittivity_zz": 4.29, "gap_ev": {"r2scan": 3.326, "hse06": 4.575, "dielectric_dependent_pbe0": 5.179, "dielectric_dependent_pbe0_with_vibrations": 4.987}, "cations": {"Ga": {"anions_around": 4.312, "median_bond_angstrom": 1.865}, "Ti": {"anions_around": 5.458, "median_bond_angstrom": 1.936}}, "largest_force_left_ev_angstrom": 0.043, "structure_from_learned_potential": {"lattice_angstrom": [[11.325, 0.0, 0.0], [0.0, 11.325, 0.0], [0.0, 0.0, 11.325]], "sites_fractional": [["O", 0.9902, 0.7487, 0.9557], ["Ga", 0.6611, 0.0661, 0.3306], ["Ga", 0.2728, 0.212, 0.6889], ["Ga", 0.1595, 0.5854, 0.3315], ["Ti", 0.3089, 0.9475, 0.8362], ["O", 0.1228, 0.1824, 0.0845], ["O", 0.0392, 0.5061, 0.9794], ["O", 0.6998, 0.2127, 0.2565], ["Ti", 0.0825, 0.8965, 0.9946], ["O", 0.8083, 0.6981, 0.7982], ["O", 0.2319, 0.1379, 0.5449], ["Ti", 0.1924, 0.3158, 0.457], ["Ga", 0.6009, 0.6194, 0.3447], ["O", 0.0585, 0.9737, 0.1446], ["O", 0.5954, 0.2744, 0.494], ["O", 0.1767, 0.253, 0.8175], ["O", 0.3689, 0.1352, 0.0372], ["O", 0.7543, 0.6811, 0.3552], ["O", 0.5985, 0.6919, 0.193], ["Ga", 0.3555, 0.7395, 0.4531], ["Ti", 0.1183, 0.3712, 0.1367], ["Ti", 0.1735, 0.794, 0.6947], ["Ga", 0.5239, 0.6337, 0.0557], ["Ga", 0.5053, 0.1727, 0.7919], ["O", 0.9214, 0.7465, 0.2111], ["O", 0.3614, 0.2991, 0.419], ["Ti", 0.5972, 0.8268, 0.8292], ["O", 0.2716, 0.6867, 0.5967], ["O", 0.2297, 0.3529, 0.6096], ["Ga", 0.2997, 0.7384, 0.1566], ["O", 0.3045, 0.6725, 0.3123], ["Ti", 0.0064, 0.6463, 0.0759], ["O", 0.9606, 0.9585, 0.919], ["O", 0.3675, 0.6308, 0.0657], ["O", 0.5286, 0.5353, 0.7683], ["O", 0.9051, 0.7082, 0.5475], ["Ti", 0.5832, 0.3298, 0.0692], ["O", 0.1315, 0.9844, 0.3519], ["Ti", 0.7669, 0.7032, 0.645], ["O", 0.8578, 0.5715, 0.0782], ["Ti", 0.2172, 0.9792, 0.4987], ["O", 0.1939, 0.0136, 0.9436], ["Ti", 0.1249, 0.1143, 0.2329], ["Ti", 0.6119, 0.4291, 0.8374], ["O", 0.7269, 0.9279, 0.8646], ["O", 0.6074, 0.0887, 0.7068], ["O", 0.8472, 0.2279, 0.6284], ["O", 0.3491, 0.1131, 0.8112], ["Ti", 0.8792, 0.844, 0.8272], ["Ti", 0.8465, 0.3621, 0.7306], ["O", 0.5945, 0.4638, 0.3201], ["O", 0.4286, 0.2739, 0.6855], ["O", 0.2859, 0.1115, 0.248], ["O", 0.216, 0.36, 0.001], ["O", 0.5994, 0.7573, 0.6805], ["Ti", 0.9076, 0.1656, 0.4659], ["O", 0.1566, 0.2983, 0.2785], ["O", 0.3435, 0.9004, 0.4542], ["O", 0.8308, 0.3299, 0.4084], ["O", 0.825, 0.1014, 0.0742], ["O", 0.0336, 0.2852, 0.4847], ["O", 0.98, 0.0468, 0.5412], ["O", 0.9589, 0.3385, 0.1201], ["O", 0.4197, 0.5002, 0.5682], ["O", 0.9143, 0.4634, 0.634], ["O", 0.1362, 0.7684, 0.1262], ["O", 0.7514, 0.335, 0.0733], ["Ga", 0.6868, 0.1843, 0.607], ["Ti", 0.9488, 0.8865, 0.5629], ["Ti", 0.8459, 0.2168, 0.1716], ["O", 0.5512, 0.2755, 0.9143], ["O", 0.1797, 0.5165, 0.7626], ["O", 0.1899, 0.4856, 0.4545], ["O", 0.7738, 0.8352, 0.0633], ["O", 0.9257, 0.8707, 0.3942], ["O", 0.961, 0.3479, 0.851], ["Ga", 0.4593, 0.3456, 0.5447], ["Ti", 0.4378, 0.024, 0.1407], ["Ti", 0.8742, 0.4374, 0.9966], ["Ti", 0.1219, 0.4097, 0.862], ["O", 0.0896, 0.7292, 0.3583], ["O", 0.4569, 0.9019, 0.8559], ["O", 0.5709, 0.4783, 0.0126], ["O", 0.5096, 0.6877, 0.4628], ["O", 0.4751, 0.2996, 0.1769], ["O", 0.1167, 0.8561, 0.5446], ["O", 0.5015, 0.0766, 0.2983], ["O", 0.2085, 0.8117, 0.8562], ["O", 0.5781, 0.0227, 0.0677], ["O", 0.6735, 0.3343, 0.7177], ["Ga", 0.9384, 0.4245, 0.4807], ["Ga", 0.4064, 0.2127, 0.2937], ["Ga", 0.7274, 0.9837, 0.0207], ["Ti", 0.9119, 0.6882, 0.3859], ["O", 0.6958, 0.5757, 0.5804], ["O", 0.369, 0.8851, 0.1407], ["O", 0.5885, 0.7199, 0.9366], ["O", 0.2625, 0.9336, 0.6799], ["O", 0.7731, 0.4622, 0.8646], ["O", 0.0151, 0.8259, 0.7246], ["Ga", 0.678, 0.3413, 0.3688], ["Ga", 0.2593, 0.5189, 0.6149], ["O", 0.9523, 0.1506, 0.2946], ["O", 0.7049, 0.9239, 0.2734], ["Ga", 0.5392, 0.608, 0.6159], ["Ti", 0.7433, 0.7878, 0.2068], ["Ti", 0.0452, 0.8602, 0.2737], ["Ti", 0.2366, 0.1796, 0.9647], ["O", 0.1214, 0.5304, 0.1838], ["O", 0.7477, 0.0985, 0.4661], ["O", 0.8171, 0.8786, 0.6613], ["O", 0.9723, 0.5389, 0.3759]]}, "structure_after_r2scan": {"lattice_angstrom": [[11.435, -0.02, 0.125], [-0.02, 11.368, -0.07], [0.125, -0.07, 11.167]], "sites_fractional": [["O", 0.9935, 0.7448, 0.9554], ["Ga", 0.6562, 0.0658, 0.3305], ["Ga", 0.2718, 0.2122, 0.6887], ["Ga", 0.1616, 0.5835, 0.3332], ["Ti", 0.3072, 0.9498, 0.8342], ["O", 0.1243, 0.1814, 0.0891], ["O", 0.0399, 0.5027, 0.9804], ["O", 0.6977, 0.2102, 0.2564], ["Ti", 0.0859, 0.8934, 0.9922], ["O", 0.8121, 0.6922, 0.7985], ["O", 0.2303, 0.1377, 0.5437], ["Ti", 0.1891, 0.3128, 0.4581], ["Ga", 0.6057, 0.6181, 0.3391], ["O", 0.0588, 0.9704, 0.1459], ["O", 0.5943, 0.2811, 0.4951], ["O", 0.1727, 0.2482, 0.8192], ["O", 0.3687, 0.1352, 0.0408], ["O", 0.7546, 0.6842, 0.3514], ["O", 0.6022, 0.6973, 0.1897], ["Ga", 0.3582, 0.736, 0.4508], ["Ti", 0.116, 0.3707, 0.1388], ["Ti", 0.1717, 0.7965, 0.6911], ["Ga", 0.5279, 0.6433, 0.0504], ["Ga", 0.5013, 0.1804, 0.798], ["O", 0.924, 0.745, 0.209], ["O", 0.3599, 0.3017, 0.421], ["Ti", 0.5973, 0.8393, 0.8235], ["O", 0.2688, 0.6872, 0.5949], ["O", 0.228, 0.3528, 0.6114], ["Ga", 0.2996, 0.7384, 0.1541], ["O", 0.3045, 0.6699, 0.3098], ["Ti", 0.0084, 0.6439, 0.0755], ["O", 0.9653, 0.9544, 0.9184], ["O", 0.3729, 0.6359, 0.0587], ["O", 0.5334, 0.5405, 0.7711], ["O", 0.9054, 0.706, 0.5461], ["Ti", 0.5854, 0.3415, 0.0766], ["O", 0.1298, 0.981, 0.3534], ["Ti", 0.7683, 0.6992, 0.6453], ["O", 0.8601, 0.5697, 0.0814], ["Ti", 0.2221, 0.9783, 0.4952], ["O", 0.1946, 0.0145, 0.9465], ["Ti", 0.1201, 0.111, 0.2357], ["Ti", 0.614, 0.4342, 0.8402], ["O", 0.7308, 0.931, 0.8639], ["O", 0.6029, 0.0943, 0.7113], ["O", 0.8424, 0.2277, 0.6277], ["O", 0.3471, 0.1166, 0.8137], ["Ti", 0.8785, 0.8388, 0.8336], ["Ti", 0.8458, 0.3615, 0.7323], ["O", 0.6089, 0.4638, 0.3023], ["O", 0.4253, 0.2763, 0.688], ["O", 0.2804, 0.1131, 0.256], ["O", 0.2145, 0.3582, 0.0017], ["O", 0.6036, 0.7586, 0.6781], ["Ti", 0.9034, 0.162, 0.469], ["O", 0.1552, 0.3038, 0.2831], ["O", 0.3457, 0.8963, 0.4488], ["O", 0.831, 0.3263, 0.4033], ["O", 0.8263, 0.0998, 0.075], ["O", 0.0307, 0.2811, 0.4882], ["O", 0.9708, 0.0432, 0.5439], ["O", 0.9583, 0.3364, 0.121], ["O", 0.4182, 0.5024, 0.5729], ["O", 0.9117, 0.4626, 0.6339], ["O", 0.1388, 0.7664, 0.1251], ["O", 0.7527, 0.3343, 0.076], ["Ga", 0.6816, 0.1885, 0.608], ["Ti", 0.949, 0.8823, 0.565], ["Ti", 0.8448, 0.2164, 0.1735], ["O", 0.5501, 0.285, 0.9201], ["O", 0.1792, 0.5157, 0.7657], ["O", 0.186, 0.4851, 0.4579], ["O", 0.784, 0.8332, 0.0563], ["O", 0.9262, 0.867, 0.394], ["O", 0.96, 0.3463, 0.8504], ["Ga", 0.4562, 0.3482, 0.5457], ["Ti", 0.4381, 0.0229, 0.1393], ["Ti", 0.8749, 0.4348, 0.9988], ["Ti", 0.12, 0.406, 0.8614], ["O", 0.0873, 0.724, 0.3596], ["O", 0.4545, 0.9078, 0.8502], ["O", 0.5779, 0.4883, 0.0159], ["O", 0.5102, 0.6835, 0.4598], ["O", 0.4741, 0.3011, 0.1787], ["O", 0.118, 0.8599, 0.543], ["O", 0.4986, 0.0777, 0.2971], ["O", 0.2068, 0.8148, 0.8553], ["O", 0.5783, 0.0143, 0.0662], ["O", 0.6735, 0.3361, 0.7191], ["Ga", 0.937, 0.4193, 0.4783], ["Ga", 0.4022, 0.2126, 0.2936], ["Ga", 0.7296, 0.9815, 0.0241], ["Ti", 0.9122, 0.6835, 0.3815], ["O", 0.6954, 0.5734, 0.5762], ["O", 0.3647, 0.8867, 0.1408], ["O", 0.591, 0.7342, 0.9328], ["O", 0.2622, 0.9357, 0.6769], ["O", 0.7749, 0.4612, 0.8672], ["O", 0.0136, 0.8208, 0.7239], ["Ga", 0.6793, 0.3419, 0.3671], ["Ga", 0.2571, 0.519, 0.6151], ["O", 0.9528, 0.1485, 0.2953], ["O", 0.7078, 0.9269, 0.2687], ["Ga", 0.5409, 0.6087, 0.6161], ["Ti", 0.7474, 0.7892, 0.2037], ["Ti", 0.0477, 0.8568, 0.2747], ["Ti", 0.2383, 0.1803, 0.9665], ["O", 0.1219, 0.5294, 0.1842], ["O", 0.742, 0.0989, 0.4668], ["O", 0.8174, 0.8731, 0.6656], ["O", 0.9681, 0.5343, 0.3735]]}, "run_times": ["r²SCAN and HSE06 on the channel's crystal in our DFT code (8 atoms): 8 s on 16 vCPUs (Intel Xeon).", "melt, quench and vibrations of the glass with PET-MAD, 6 runs (112 atoms): 2,426 to 2,593 s each on 4 vCPUs (AMD EPYC).", "r²SCAN relaxation of the glass in our DFT code, 6 runs (112 atoms): 169 to 519 s each on 16 vCPUs (AMD EPYC).", "levels of the glass in our DFT code, once with HSE06 and twice with dielectric-dependent PBE0, 6 runs (112 atoms): 354 to 638 s each on 16 vCPUs (AMD EPYC).", "melt and quench of the insulator on the channel with PET-MAD, 10 runs (278 atoms): 991 to 1,732 s each on 16 vCPUs (AMD EPYC, Intel Xeon).", "r²SCAN relaxation of the stack in our DFT code, 10 runs (374 atoms): 245 to 573 s each on 16 vCPUs (Intel Xeon)."]}